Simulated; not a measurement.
{"formula": "YSbSe3", "space_group": "P2_1/m", "property": "point defect", "of": {"defect": "Y vacancy"}, "method": {"name": "HSE06 supercell at one k-point, with the atoms held where r²SCAN+rVV10 left them after a search in PBEsol, and corrected for its size", "program": "VASP 6.6.1, with our DFT code for the band gap and the permittivities, and pydefect 0.10.1 for the correction"}, "notes": ["Charges from +1 to −3 were calculated, in a supercell of 50 atoms whose images lie 10.9 Å apart. There, at one mean-value k-point, away from Γ, VASP relaxed 33 defect structures with PBEsol, and then, with r²SCAN+rVV10, the best at each charge that the defect held. A relaxation stops, often at its first step in the second functional, once it is predicted to gain under 4 meV more in the first or 8 meV in the second, and that gain is counted. One that runs out of steps may have up to 50 meV left. The size correction (after Kumagai and Oba) uses a static permittivity of 8 to 28 by axis.", "At a charge of −1 or above, the vacancy's holes can bond the anions around it in many ways. So further starting structures brought those anions together, or moved one towards the empty site. The most promising new structures, if any, were also relaxed in r²SCAN+rVV10, and count where it finds them clearly lower. A still lower one isn't ruled out.", "Only the nearest neighbours are listed, so longer bonds may be left out.", "The remaining notes are on the crystal's structure and ground state.", "Without spin–orbit coupling, a narrow gap in r²SCAN+rVV10 of a compound of Sb, Te, Hg or Tl can be too wide as well as too narrow."], "caution": "Some of these results are doubtful; see the notes after them.", "structure": {"cell": {"a": 7.237, "b": 4.044, "c": 9.69, "beta": 90.37}, "sites": [["Y", "2e", 0.0745, 0.25, 0.1839], ["Sb", "2e", 0.4128, 0.25, 0.7979], ["Se", "2e", 0.1, 0.25, 0.6569], ["Se", "2e", 0.4211, 0.25, 0.3424], ["Se", "2e", 0.7718, 0.25, 0.9921]], "relaxed_in": "r²SCAN+rVV10", "starting_structure": "a calculated one from the Alexandria database"}, "values": {"host_band_gap_eV": 1.33, "stable_charges": null, "transition_levels": [{"charges": "+1/-3", "above_valence_band_eV": null, "below_conduction_band_eV": null}]}, "ground_state": {"method": "r²SCAN+rVV10", "program": "our DFT code", "energy_above_hull_meV_per_atom": 30, "magnetic_order": "none"}, "notes_on_the_results": {"notes": ["VASP then ran HSE06 on five of the defect's structures and on the perfect cell, with the atoms held. Those are the states that were stable in r²SCAN or might become so, and the hybrid hasn't tested any other charge. The valence-band top is the perfect cell's highest level, moved by r²SCAN's step from its k-point to the true top, and the gap of 1.3 eV is HSE06's by our DFT code. These values leave out spin–orbit coupling, which narrows the ground state's gap by 0.05 eV.", "As the Fermi level rises through the gap, the defect's charge seems to go from +1 to −3. (+1/−3) isn't settled: at a charge of 0, its hole might trap itself in so polar a crystal, and no distortion that would trap it was calculated. The charge of +1 may not be stable at all, since the state at a charge of −2 may lie lower.", "Counting from the valence-band top, the study from r²SCAN+rVV10's energies, in the same gap, has (+1/−3) unsettled at 0.23 eV.", "At a charge of −3, its 6 nearest Se (at first 2.84 to 2.93 Å away) move about 0.1 Å outwards. At a charge of +1, one Se atom nearby moves 2.8 Å, into the empty site, and then has 2 Se at 2.40 Å.", "At a charge of −2, HSE06 leaves a force of 1.2 eV/Å, net of any in the perfect cell, on an atom of a localised state that misses being stable by 0.50 eV, so that state might gain up to some tenths of an eV by relaxing.", "These further numbers aren't settled. By HSE06's own states, at +1, 0, −1, −2 and −3, (−2/−3) lies 0.16 eV inside the valence band, (0/−1) lies 0.13 eV inside the valence band and (+1/−3) lies 0.34 eV above the valence-band top. The energy of so spread a hole depends on the cell. At its one k-point, the perfect crystal's highest filled level lies 0.25 eV below the valence-band top, and the hole gains up to 0.09 eV by exchange with itself."], "on_the_method": {"known_error": "This sort of defect wasn't checked systematically, but donors' levels deeper than 0.1 eV were 0.3 eV from measured ones on average, and anion vacancies' 0.5 eV."}}, "run_times": {"this_property": ["Our DFT code, r²SCAN single point, 2 runs (10 atoms): 13 s (36 k-points) and 20 s (140 k-points) on 4 vCPUs (AMD EPYC).", "Our DFT code, r²SCAN single point with band energies (10 atoms, 36 k-points, bands at 86 k-points): 12 s on 16 vCPUs (AMD EPYC).", "Our DFT code, r²SCAN single point with band energies, 2 runs (10 atoms, 36 k-points): 12 s (bands at 22 k-points) and 22 s (bands at 29 k-points) on 4 vCPUs (AMD EPYC).", "Our DFT code, HSE06 single point with band energies (10 atoms, 72 k-points, bands at 3 k-points): 4.0 min on 16 vCPUs (Intel Xeon).", "Our DFT code, r²SCAN single point with band energies (10 atoms, 72 k-points, bands at 4 k-points): 11 s on 4 vCPUs (Intel Xeon 6975P-C).", "Our DFT code, r²SCAN DFPT Γ-point phonons, permittivity and Born charges with their ground state (10 atoms, 96 k-points, further k-points of its own for the field's response): 68 s on 16 vCPUs (AMD EPYC).", "pydefect, finite-size charge corrections, 46 runs: 2 to 6 s each on 4 vCPUs, summing to 2.0 min.", "Its runs, timed or not, include those on the perfect crystal, and the semilocal search for the defect's structures."]}}